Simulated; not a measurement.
{"formula": "La6RuAu2", "space_group": "P2_1/c", "property": "electric field gradients and quadrupole couplings", "method": {"name": "r²SCAN", "program": "dft", "known_error": "These runs use's own PAW data, which differ from the ground state's."}, "notes": ["The gradients are for atoms at rest. Vzz is the tensor's principal value of largest size. A coupling is the size of eQVzz/h, for the isotope's tabulated quadrupole moment Q (Stone, IAEA, INDC(NDS)-0833, 2021). A site's number counts its element's sites in the structure's order.", "Spin–orbit coupling is left out, which can move the gradients at and beside Au. In our tests it moved some heavy elements' by next to nothing, and Bi's in Bi₂Se₃ by over half.", "At La1, La2, La3 and Ru, a coarser mesh of k-points may change the gradient by up to a quarter, or by 0.04 × 10²¹ V/m² where it is small."], "caution": "Some of these results are doubtful; see the notes after them.", "values": {"sites": {"La1": {"Vzz_1e21_V_per_m2": -9.51, "asymmetry": 0.31, "isotope": "139La", "quadrupole_coupling_size_MHz": 47.3, "highest_NQR_line_MHz": 10.0}, "La2": {"Vzz_1e21_V_per_m2": 6.83, "asymmetry": 0.54, "isotope": "139La", "quadrupole_coupling_size_MHz": 34.0, "highest_NQR_line_MHz": 7.08}, "La3": {"Vzz_1e21_V_per_m2": -5.51, "asymmetry": 0.53, "isotope": "139La", "quadrupole_coupling_size_MHz": 27.4, "highest_NQR_line_MHz": 5.71}, "Ru": {"Vzz_1e21_V_per_m2": 2.71, "asymmetry": 0.87, "isotope": "101Ru", "quadrupole_coupling_size_MHz": 30.1, "highest_NQR_line_MHz": 8.15}, "Au": {"Vzz_1e21_V_per_m2": -12.5, "asymmetry": 0.99, "isotope": "197Au", "quadrupole_coupling_size_MHz": 165, "highest_NQR_line_MHz": 95.0}}}, "structure": {"cell": {"a": 7.154, "b": 7.592, "c": 12.45, "beta": 120.77}, "sites": [["La", "4e", 0.1103, 0.0356, 0.2501], ["La", "4e", 0.248, 0.6892, 0.0699], ["La", "4e", 0.3682, 0.1931, 0.0606], ["Ru", "2a", 0, 0, 0], ["Au", "4e", 0.3201, 0.099, 0.7707]], "relaxed_in": "r²SCAN", "starting_structure": "a calculated one from the Alexandria database"}, "ground_state": {"method": "r²SCAN", "program": "dft", "energy_above_hull_meV_per_atom": 41, "magnetic_order": "none"}, "notes_on_the_results": {"notes": ["By Löwdin's projections in the DFT code, Au's d orbitals hold 9.55 electrons, and dxy + dx²−y² − (dxz + dyz)/2 − dz² is −0.01, with z along the axis of Vzz. These counts move charge from anions to cations, so they compare only between sites with like neighbours, and to about 0.03 electron. A positive imbalance makes Vzz more positive, but uneven p orbitals, which aren't counted, often outweigh it.", "The gradient at Au is less sure than the known error says. Those of linear gold(I) were 11 to 38% too small, and those of square-planar gold(III) up to 1.9 mm/s off, most of all where the measured one is near zero.", "Where the asymmetry is near 1, Vzz's sign and axis say little."]}, "run_times": {"this_property": ["r²SCAN single point with electric field gradients (18 atoms, 336 k-points): 36 s on 16 vCPUs (Intel Xeon).", "r²SCAN single point with electric field gradients on a coarser k-mesh as a check (18 atoms, 168 k-points): 6.2 min on 4 vCPUs (Intel Xeon).", "r²SCAN single point (18 atoms, 168 k-points): 36 s on 16 vCPUs (AMD EPYC).", "Together these used 44 vCPU-minutes."]}}